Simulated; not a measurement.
{"material": "amorphous In₄₆Zn₃₇Sn₁₇ oxide", "family": "amorphous oxide semiconductors", "design": {"base": "In", "second": "Zn", "second_percent": 37, "third": "Sn", "third_percent": 17, "fourth": null, "fourth_percent": 0}, "nominal_atomic_percent": {"In": 19.17, "O": 58.33, "Sn": 7.08, "Zn": 15.42}, "method": "The learned potential PET-MAD-S 1.6 cooled 6 melts of about 99 atoms (starting temperature 3000 to 3500 K) at 65 to 230 K/ps, with its pressure corrected to DFT's, to 45% of their starting temperature, and then to 300 K in a few ps. r²SCAN+rVV10 then relaxed each glass's atoms and volume at 0 K. Springs kept the hot anions from pairing. So fast a quench leaves more disorder than a real glass has, and the composition may really crystallise or unmix. VASP then calculated the cells in r²SCAN+rVV10 at one k-point, without spin. A cell counts as relaxed if no force is over 0.15 eV/Å. A learned potential proposes how the ions follow a strain or a field, and directions in which it slides are pinned. That can leave one cell's modulus a fifth too high. The moduli are Voigt's averages, an upper bound. Neighbours are counted within 1.32 times the cation's usual distance to its three nearest anions, and their means are over the cations. The mean bond length averages each kind of bond's median. The formation energy is from the elements' crystals and molecules, whose runs had their own cutoff and k-meshes, with no correction. The electrons' responses are plain r²SCAN's. ε∞ is from our DFT code, by perturbation theory on a 3×3×3 mesh, with the cells as VASP had relaxed them. The ions' part of κ is VASP's, with Born charges from a finite field at one k-point. The spectrum is VASP's, of independent electrons on a 3×3×3 mesh, with the empty bands raised by HSE06's shift. Tauc's line is fitted where α is 30,000 to 200,000 per cm, and no gap is given where it ends well below the cells' lowest transitions. The index is at 633 nm, from our DFT code's ε∞, with that spectrum's dispersion.", "check_against_measurements": {"summary": "Against measurements on dense films and bulk glasses of oxides and oxynitrides, this method's mean error, and its root-mean-square error in a change, were: density 1% low and 5% (45 cases); Young's modulus 18% low and 21% (29 cases); index 1% high and 3% (34 cases); dielectric constant κ 3% low and 37% (76 cases); Tauc gap 13% low and 23% (31 cases, and 1 with no value). Over amorphous materials of all sorts, they were 1% high and 2% for 50 bond lengths, and 1% high and 13% for 53 coordination numbers. No formation energy or thermal conductivity was compared. Those cases had ε∞ from VASP's finite field at one k-point, so the index and κ with our DFT code's ε∞ haven't been compared with measurements.", "properties": {"density": {"bar": "met", "least_change_taken_as_resolved": "12%"}, "Young's modulus": {"bar": "missed, with an error in a change of 21% (23% among films), against a bar of 11% and 64% for predicting no change", "least_change_taken_as_resolved": "26%"}, "refractive index": {"bar": "missed, with an error in a change of 4.1% among films, against a bar of 3.5% and 19% for predicting no change", "least_change_taken_as_resolved": "7%"}, "dielectric constant κ": {"bar": "missed, with an error in a change of 37% (45% among films), against a bar of 15% and 90% for predicting no change", "least_change_taken_as_resolved": "57%"}, "mean bond length": {"bar": "missed, with an error in a change of 2.7% among films, against a bar of 2% and 22% for predicting no change", "least_change_taken_as_resolved": "4%"}, "mean coordination number": {"bar": "missed, with an error in a change of 13% (15% among films), against a bar of 10% and 69% for predicting no change", "least_change_taken_as_resolved": "17%"}}}, "density_g_per_cm3": {"mean": 6.448, "standard_error": 0.03, "cells": 6}, "youngs_modulus_gpa": {"mean": 108.236, "standard_error": 2.177, "cells": 6}, "refractive_index": {"mean": 2.179, "standard_error": 0.012, "cells": 4}, "static_dielectric_constant": {"mean": 14.544, "standard_error": 0.244, "cells": 4}, "mean_coordination": {"mean": 5.157, "standard_error": 0.022, "cells": 6}, "mean_bond_length_angstrom": {"mean": 2.09, "standard_error": 0.002, "cells": 6}, "formation_energy_ev_per_atom": {"mean": -1.709, "standard_error": 0.005, "cells": 6}, "reuss_lower_bound_on_youngs_modulus_gpa": 97.251, "neighbours": {"In": {"O": {"number": 5.518, "median_distance_angstrom": 2.159}}, "O": {"In": {"number": 1.813, "median_distance_angstrom": 2.159}, "Sn": {"number": 0.695, "median_distance_angstrom": 2.059}, "Zn": {"number": 1.179, "median_distance_angstrom": 2.004}}, "Sn": {"O": {"number": 5.738, "median_distance_angstrom": 2.059}}, "Zn": {"O": {"number": 4.446, "median_distance_angstrom": 2.004}}}, "notes_on_the_results": {"remarks": ["1 of the 6 melts showed Bragg peaks at first, and ended amorphous only when cooled again, faster.", "HSE06's highest filled and lowest empty levels at Γ, which may be a defect's, lie 1.94, 1.91, 1.81, 2.04 eV apart in the cells. It puts the six levels on each side of the gap 1.16 eV further apart, on average, than r²SCAN does.", "No Tauc gap is given, since the fitted line ends below the cells' lowest transitions.", "The cells' own indices are 2.169, 2.214, 2.174, 2.159, and those cells' mean density is 6.456 g/cm³.", "These cells' mean spectrum absorbs at the index's wavelength (α is about 2,000 cm⁻¹), so that figure is the real part."]}, "run_times": ["r²SCAN response to a field in our DFT code, 4 runs (96 to 103 atoms): 26 to 30 s each on one H100."]}